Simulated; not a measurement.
{"property": "migration barrier of a dopant or an impurity", "host": "HfO2", "host_structure": "polar orthorhombic", "guest": "Al", "defect": "interstitial Al", "charge": 1, "unpaired_electrons": 0, "choice_of_charge": "A rough first look in r²SCAN tried the charges +3 and +1. This one was taken as the lowest of those over part of the gap. It needn't be the stable one at a given Fermi level.", "definition": "The highest point of the lowest path that was found on which the guest can travel without end in at least one direction, counted from the defect's lowest form (a form is a relaxed local minimum), at a fixed charge and spin. As for diffusion in equilibrium, the path needn't pass through that form, though a guest that starts there has to get out of it first. The guest may take a host atom's site while that atom stays beside it (within 3.3 Å for the lowest form, unless the path has a lower one, and about 4.7 Å on the way, or 0.3 Å more in the larger cell). It leaves out the energy to form the defect, and any trapping at others.", "method": "Plane-wave PAW DFT in our DFT code, on the host's r²SCAN lattice, with the supercell fixed and all atoms free. Forms were relaxed from many starts and joined by climbing-image elastic bands, in r²SCAN at 420 eV, in 96 sites with one mean-value k-point. The search then went on from its low forms and hops in 288 sites with the Γ point. In all it took 197 relaxations and 183 bands in r²SCAN. r²SCAN's barrier is from single points on the deciding structures, at 520 eV with one mean-value k-point. HSE06's adds to each of those the change from r²SCAN to HSE06 in the 96-site cell, where both relaxed the forms and the bands. HSE06 had no search of its own. The barrier has no spin polarisation. Single points at 420 eV, with the searches' k-points, then tested the lowest form and the highest saddle against r²SCAN's triplet and, if that lay under 2.5 eV above, against a start with opposite spins. Warnings about magnetism can come from those. A charged cell has a uniform background, and no correction, which would nearly cancel in a barrier. There is no zero-point, thermal, spin–orbit or added dispersion term.", "known_errors": "Against measured barriers of interstitials, r²SCAN missed 13 in covalent semiconductors, mostly silicon, by 0.11 eV on average (at worst 0.75 too low); 5 of H, Li and He in TiO₂, SnO₂ and In₂O₃ by 0.42 eV on average (at worst 1.15 too low); and 10 loosely measured ones, most in nitrides, by 0.43 eV on average (at worst 1.15 too low). HSE06 did about as well. None was of a halogen or in HfO₂, ZrO₂ or Al₂O₃, and a measured barrier can include trapping or be along a harder direction. The search can miss a lower form or path. A second one, with other random starts and twice the effort, moved 3 of 97 barriers by over 0.1 eV. VASP, on the same structures, came within 0.02 eV of 18 r²SCAN barriers of closed-shell defects in hosts with a gap, on average, and 0.11 at worst.", "migration_barrier_eV": {"r2SCAN": 2.13, "HSE06": 2.3}, "r2SCAN_barrier_is_for_travel": "along [0 0 1]", "directions": {"about": "These are r²SCAN's as relaxed, and those by extent count from form A. Directions and planes are in the conventional cell, and stand for their equivalents, which together may span more dimensions than one path does. All but the lowest had a lighter search, and so are upper bounds.", "r2SCAN_barriers_by_extent_of_travel_eV": {"along [0 0 1]": 2.13}}, "path": {"about": "Structures and energies here are r²SCAN's as relaxed, before the final single points, and energies count from form A. A letter stands for all of a form's copies by symmetry, and a hop may be taken either way. Up to five of the lowest forms are listed, with those on the path. Other atoms than those named may lie well off their sites.", "forms": {"A": {"r2SCAN_energy_eV": 0.0, "is": "Al between the sites. Nearest to the guest are 5 O at 1.79 to 1.98 Å."}, "B": {"r2SCAN_energy_eV": 0.26, "is": "Al between the sites. Nearest to the guest are 5 O at 1.78 to 1.93 Å."}, "C": {"r2SCAN_energy_eV": 0.33, "is": "Al between the sites. Nearest to the guest are 5 O at 1.78 to 1.97 Å."}, "D": {"r2SCAN_energy_eV": 0.39, "is": "Al between the sites. Nearest to the guest are 6 O at 1.80 to 2.00 Å."}, "E": {"r2SCAN_energy_eV": 0.59, "is": "Al between the sites. Nearest to the guest are 6 O at 1.81 to 2.05 Å."}}, "hops": [{"hop": 1, "between": ["C", "A"], "largest_moves": "Al by 2.7 Å", "r2SCAN_energies_along_it_eV": [0.33, 0.54, 1.14, 1.39, 1.56, 2.13, 1.67, 0.55, 0.0], "is_the_highest": true, "its_moments_or_occupations_change_on_the_way": true}, {"hop": 2, "between": ["A", "C"], "largest_moves": "O by 0.5 Å", "r2SCAN_energies_along_it_eV": [0.0, 0.22, 1.0, 0.37, 0.33]}], "a_sequence_of_hops_that_repeats": [1, 2], "at_the_highest_saddle": "Nearest to the guest are 3 O at 1.75 to 1.86 Å."}, "r2SCAN_as_relaxed_by_sites_in_the_supercell_eV": {"96": 2.08, "288": 2.13, "96, for the larger cell's form and saddle": 2.08}, "structures": {"about": "The cells are the host's r²SCAN ones. The atoms are those within 4.5 Å of the guest, in Å from it, as r²SCAN relaxed them. The saddle needn't lie beside the lowest form.", "space_group": "Pca2_1 (29)", "conventional_cell_ang": [[5.246, 0.0, 0.0], [0.0, 5.03, 0.0], [0.0, 0.0, 5.059]], "supercell_ang": [[10.493, 0.0, 10.118], [10.493, 0.0, -10.118], [0.0, 15.091, -10.118]], "lowest_form": ["Al 0.00 0.00 0.00", "O 1.21 0.84 -1.02", "O -0.64 -1.21 -1.32", "O -1.33 1.19 -0.69", "O -0.09 1.20 1.50", "O -0.97 -1.32 1.12", "Hf -2.59 -0.44 -0.11", "Hf 0.85 -0.54 2.42", "Hf 0.44 2.60 -0.14", "Hf 0.45 -2.72 -0.06", "Hf 0.75 -0.41 -2.80", "Hf 2.90 -0.44 -0.01", "O 1.93 -1.72 -1.41", "O 1.95 -2.08 1.28", "O 2.54 0.54 1.79", "O -2.86 0.60 1.71", "O -0.20 1.28 -3.40", "Hf -1.90 2.26 2.38", "O 1.79 3.30 1.18", "O -0.85 3.68 1.14", "O -0.65 -1.41 3.66", "O -1.36 -3.67 -0.81", "Hf -1.92 2.27 -2.67", "O -0.72 3.68 -1.42", "O -3.37 -1.82 -1.40", "O -0.14 -3.71 1.74", "O 3.83 1.27 -0.79", "O 1.99 3.36 -1.38", "Hf -1.92 -2.75 2.44", "O -3.58 -1.77 1.16", "O -0.84 -1.39 -3.90", "O -4.10 0.61 -0.87", "O 2.47 0.59 -3.41", "Hf -1.90 -2.77 -2.64", "O -2.79 0.57 -3.32", "O 1.28 0.59 4.22"], "highest_saddle": ["Al 0.00 0.00 0.00", "O -0.48 1.38 0.97", "O 0.65 -1.66 -0.05", "O 0.83 0.96 -1.36", "O -1.59 0.41 -1.60", "O 2.13 0.37 0.78", "Hf -1.74 -0.48 1.75", "Hf 2.11 -0.70 -1.27", "Hf -0.93 2.32 -1.09", "O 0.28 -1.53 -2.42", "Hf 1.46 2.20 1.48", "O 0.16 -1.51 2.64", "O -2.34 -1.95 0.22", "O -3.06 0.55 0.66", "Hf -0.85 -2.90 -1.08", "Hf 1.44 -2.89 1.46", "O 0.37 3.56 0.15", "O 0.94 1.21 3.32", "O 3.16 -1.87 0.11", "Hf -3.48 -0.56 -1.09", "O -2.38 -1.88 -2.35", "Hf -1.14 -0.56 -3.62", "O -2.28 3.19 0.17", "O -0.34 -3.86 0.72", "O -1.66 0.44 3.62", "O 3.64 0.45 -1.85", "O 0.24 3.43 -2.38", "O -2.47 -2.11 2.83", "Hf 1.74 -0.54 3.92", "O 3.01 3.11 0.19", "O 2.83 -1.91 2.67", "Hf 4.08 -0.54 1.46", "O 2.98 -2.05 -2.47", "O 0.90 -3.90 -1.85", "O -0.29 1.17 -4.25", "O 0.24 3.57 2.70"]}, "warnings_in_any_run_including_those_set_aside": {"cutoff_below_recommended": "The cutoff of 420 eV is below the recommended 500 eV.", "changed_orbitals": "An atom's p, d or f electrons moved to other orbitals or atoms between two SCF runs.", "neb_electronic_states": "The barrier may be based on energies from two different electronic states.", "barrier_in_doubt": "The path is highest at an end point, so it has no barrier, to the accuracy of force_tolerance.", "neb_end_point": "The first end point is at least 0.202 eV higher than another geometry on the same side of the energy maximum, so the barrier from this end point is underestimated.", "lost_moment": "An atom or the cell lost its initial magnetic moment."}, "run_times": ["a first look at one charge, with several r²SCAN relaxations side by side, in our DFT code (97 atoms): 809 s on 16 vCPUs (AMD EPYC).", "a stretch of the search, which is many r²SCAN relaxations and elastic bands, in our DFT code, 16 runs (97 to 289 atoms): 837 to 9,116 s each on 16 vCPUs (AMD EPYC).", "r²SCAN single point, in our DFT code, 2 runs (97 atoms): 35 s each on 16 vCPUs (AMD EPYC).", "r²SCAN single point, at the higher cutoff and on the finer mesh, in our DFT code, 3 runs (289 atoms): 192 to 243 s each on 16 vCPUs (AMD EPYC, Intel Xeon).", "relaxations in r²SCAN and then in HSE06, in our DFT code (97 atoms): 200 s on 16 vCPUs (AMD EPYC).", "elastic bands in r²SCAN and then in HSE06, with their ends' relaxations, in our DFT code, 2 runs (97 atoms): 1,356 to 1,637 s each on 16 vCPUs (AMD EPYC).", "HSE06 single point, in our DFT code (97 atoms): 117 s on 16 vCPUs (AMD EPYC).", "r²SCAN single points that test a closed shell against spin-polarised states, in our DFT code (289 atoms): 790 s on 16 vCPUs (AMD EPYC).", "r²SCAN and HSE06 single points that test a closed shell against spin-polarised states, in our DFT code, 2 runs (97 atoms): 820 to 930 s each on 16 vCPUs (AMD EPYC)."]}